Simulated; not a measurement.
{"formula": "Pr3Mn4Sn4", "space_group": "Immm", "property": "relaxed structure and formation energy", "method": {"name": "r²SCAN", "program": "our DFT code", "known_error": "On magnetic metals in our tests, it missed measured formation enthalpies by 0.08 eV per atom and volumes by 2% on average. Its competing phases and elements may have used one too. Put on one zero, their energies agreed within 0.13 meV per atom in nine of ten, but about one magnetic run in fifty ended in another state."}, "notes": ["A learned potential took the relaxation's first steps, and DFT finished it. No distortion of lower symmetry was looked for, except any that an order of spins or orbitals brings, so the crystal may be unstable against one.", "The values with spin–orbit coupling rest on a further run, with no atom moved and the spins started along c. All the others leave it out. The coupling's change in the states at the Fermi level is from a coarse mesh of k-points, which in our tests left it up to 0.06 per eV per atom off.", "The hull is built from a list of measured and predicted phases of these elements, in the same method. Most of those were relaxed by a learned potential and then loosely by DFT, which in a few left the potential's cell as it was.", "The states at the Fermi level are averaged over about 0.1 eV.", "A label such as Pr1 counts that element's sites, in the structure's order.", "Our list of phases has no other structure of this formula, so none was compared.", "Pr is calculated as trivalent, with its 4f electrons held in the core, so their moment and levels are left out. Its PAW file is pslibrary's, regenerated with an added f projector that was set by agreement with VASP.", "Holding 4f in the core leaves false steps in formation energy from one lanthanide to the next. The energy above the hull mostly cancels these steps. r²SCAN puts grey tin, the reference for Sn, about 0.1 eV per atom too far below white tin, the metal (against the real difference in Mehl et al., arXiv:2010.07168). So a metal's formation energy can be about 0.1 eV too high for each Sn atom, as our fit to measured intermetallics also finds, with a wide scatter. That changes its energy above the hull only where elemental Sn is a competing phase. A frozen 4f shell overstates the lanthanides' contraction.", "Its values with spin–orbit coupling are our DFT code's without it, plus the changes that VASP finds in r²SCAN, since our DFT code can't add it with our PAW files that hold 4f electrons in the core.", "r²SCAN can give a metal moments that are too large, or that the real one lacks, and can choose the wrong order.", "r²SCAN's large moments on Mn made several metals' volumes over 5% too large in our tests."], "values": {"formation_energy_eV_per_atom": -0.538, "energy_above_hull_meV_per_atom": 0, "band_gap_eV": 0.0, "states_at_fermi_level_per_eV_per_atom": 0.52, "unenhanced_sommerfeld_coefficient_mJ_per_K2_per_mol_of_atoms": 1.22, "density_g_per_cm3": 6.99, "volume_Å3_per_atom": 24.14, "magnetic_order_without_4f_moments": "antiferromagnetic", "kind_of_order_is_decided_in_this_method": true, "net_moment_without_4f_moments_μB_per_formula_unit": 0.0, "formation_energy_with_spin_orbit_eV_per_atom": -0.536, "band_gap_with_spin_orbit_eV": 0.0, "states_at_fermi_level_with_spin_orbit_per_eV_per_atom": 0.53, "dimensions_of_bonding": 3, "is_polar": false, "nearest_neighbours_Å": {"Mn–Sn": 2.78, "Pr–Sn": 3.26}, "neighbours": {"Pr1": "6 Sn (4 at 3.26 and 2 at 3.30 Å)", "Pr2": "6 Sn (2 at 3.32 and 4 at 3.35 Å), 6 Mn (2 at 3.36 and 4 at 3.39 Å) and 1 Pr at 3.82 Å [2 more Sn at 4.02 Å]", "Mn": "4 Sn (1 at 2.78, 2 at 2.79 and 1 at 2.88 Å), 1 Mn at 2.81 Å and 3 Pr (1 at 3.36 and 2 at 3.39 Å)", "Sn1": "2 Mn at 2.78 Å, 1 Sn at 2.95 Å and 6 Pr (2 at 3.26 and 4 at 3.35 Å)", "Sn2": "6 Mn (4 at 2.79 and 2 at 2.88 Å) and 3 Pr (1 at 3.30 and 2 at 3.32 Å)"}, "lowest_mixture_of_other_formulas": [{"formula": "Pr3Sn4", "space_group": "Cmcm", "share_of_atoms": 0.636, "formation_energy_eV_per_atom": -0.825, "structure_is_by_analogy": true}, {"formula": "Mn", "share_of_atoms": 0.364}], "energy_above_that_mixture_meV_per_atom": -13}, "structure": {"cell": {"a": 4.642, "b": 7.534, "c": 15.182}, "sites": [["Pr", "2a", 0, 0, 0], ["Pr", "4j", 0.5, 0, 0.3742], ["Mn", "8l", 0, 0.3137, 0.3266], ["Sn", "4h", 0, 0.196, 0.5], ["Sn", "4i", 0, 0, 0.2177]], "relaxed_in": "r²SCAN", "before_relaxation": {"source": "a calculated one from the Materials Project", "space_group": "Immm", "cell": {"a": 4.647, "b": 7.435, "c": 15.25}, "sites": [["Pr", "2a", 0, 0, 0], ["Pr", "4j", 0.5, 0, 0.3721], ["Mn", "8l", 0, 0.3135, 0.3279], ["Sn", "4h", 0, 0.199, 0.5], ["Sn", "4i", 0, 0, 0.2157]]}}, "measured": ["The measured magnetic order is antiferromagnetic, by neutron diffraction, on a powder (Wawrzyńska and Szytuła, Materials Science-Poland, 2006). The calculation holds the 4f electrons of Pr in the core, and so leaves out their moments.", "A real order can be non-collinear, or repeat over a longer distance than any of the few arrangements that are calculated."], "notes_on_the_results": {"notes": ["The formation energy is relative to double hcp Pr, antiferromagnetic δ-Mn (lower in r²SCAN than its usual form) and grey Sn.", "The relaxed crystal is itself among the listed phases, one from the Materials Project, and the Materials Project or the COD lists a sample in its space group."]}, "run_times": {"relaxation_and_ground_state": ["The learned potential PET-OMat, first guess at the structure, which DFT may not use (11 atoms): 11 s on 4 vCPUs (AMD EPYC).", "Our DFT code, r²SCAN single point, 4 runs (11 atoms, spin-polarised): from 20 s (45 k-points) to 43 s (160 k-points, light settings) on 4 vCPUs (AMD EPYC), summing to 2.1 min.", "Our DFT code, r²SCAN single point, 18 runs (spin-polarised): from 10 s (11 atoms, 240 k-points, light settings) to 53 s (22 atoms, 120 k-points, light settings) on 16 vCPUs (AMD EPYC), summing to 7.5 min.", "Our DFT code, r²SCAN relaxation, 3 runs (spin-polarised, 5 steps): from 22 s (11 atoms, 160 k-points) to 66 s (22 atoms, 84 k-points) on 16 vCPUs (AMD EPYC), summing to 2.0 min.", "Our DFT code, r²SCAN single point with band energies (11 atoms, 432 k-points, bands at 175 k-points, spin-polarised): 60 s on 16 vCPUs (AMD EPYC)."]}}